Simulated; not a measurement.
{"formula": "MgNi2P", "space_group": "Pnma", "property": "orbital make-up of the electronic states", "method": {"name": "r²SCAN, with Löwdin's projections of the states", "program": "our DFT code", "known_error": "In our tests on 61 crystals, our DFT code and VASP agreed within 0.05 eV on a centre and 1 point on a share nine times in ten, but another choice of orbitals often changes a share by 10 to 60% of itself, and typically moves a centre by 0.1 eV, or by 0.3 for an early metal's d and 0.7 for a metal's p."}, "notes": ["Our DFT code projects the states on free atoms' orbitals, made orthogonal by Löwdin's method, and our own script averages over energy, so counts and shares are approximate.", "A shell's centre is the mean energy of the middle 80% of its filled states, over all its element's atoms, and its marks are the means around their 10% and 90% points. Its count includes its share of the bonds, so a formally empty shell has one too.", "Energies are from the Fermi level, and states are counted down to −12 eV, or −17 for P 3p. A shell may have gaps between its marks, so its centre is a mean and needn't be a level. Weight in a distant band can pull a mark far out, and the centre too.", "Densities of states are of both spins, and are converged to about 5%, except beside narrow peaks and in dips. Those at the Fermi level are averaged over about 0.1 eV, so beside a steep edge they take in its tail.", "The rest of the states lies in shells that aren't named, such as most elements' outer s, or in no orbital, as between the atoms. Most metals' empty p shells aren't projected on, so their neighbours' counts and shares take in part of that weight."], "values": {"filled_shells": {"Ni 3d": {"electrons_per_atom": 8.9, "centre_eV": -2.25, "lower_mark_eV": -4.1, "upper_mark_eV": -1.0}, "P 3p": {"electrons_per_atom": 4.1, "centre_eV": -5.43, "lower_mark_eV": -7.4, "upper_mark_eV": -1.7}}, "states_at_the_fermi_level_per_eV_per_atom": 0.35, "mean_states_per_eV_per_atom_in_ranges_from_the_fermi_level": {"−1.5 to 0 eV": 0.94, "−0.3 to 0 eV": 0.39, "0 to 0.3 eV": 0.34, "0 to 1.5 eV": 0.27}, "shares_at_the_fermi_level_percent": {"Ni 3d": 59, "P 3p": 21, "the rest": 19}, "states_at_the_fermi_level_per_eV_per_atom_of_its_element": {"Ni 3d": 0.42, "P 3p": 0.3}}, "structure": {"cell": {"a": 6.405, "b": 6.294, "c": 4.98}, "sites": [["Mg", "4c", 0.0184, 0.25, 0.1268], ["Ni", "8d", 0.1742, 0.0535, 0.5995], ["P", "4c", 0.3738, 0.25, 0.8767]], "relaxed_in": "r²SCAN", "starting_structure": "a calculated one from the Materials Project"}, "ground_state": {"method": "r²SCAN", "program": "our DFT code", "energy_above_hull_meV_per_atom": 0, "magnetic_order": "none"}, "notes_on_the_results": {"notes": ["Within 1.5 eV of the Fermi level the density of states, per eV and atom and averaged over about 0.1 eV, is highest (2.18) at −1.35 eV. Within 1.5 eV of the Fermi level it is lowest (0.22) at +1.15 eV."]}, "run_times": {"this_property": ["Our DFT code, r²SCAN single point with density of states (16 atoms, 252 k-points, 1,430-point k-mesh for the density of states): 37 s on 16 vCPUs (AMD EPYC)."]}}